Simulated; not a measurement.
{"formula": "Ba2Cu4SnGe3", "space_group": "P-4m2", "property": "optical response and colour of a metal", "method": {"name": "r²SCAN", "program": "dft", "known_error": "In our tests on 21 metals, its reflectance near 633 nm missed the measured one by 4 percentage points in the median, but by 19 to 28 in copper, TiN and AuAl₂, and in an earlier test by 38 in VN."}, "notes": ["The spectrum is that of independent particles, without local fields or spin–orbit coupling. The free electrons' damping isn't calculated, but taken as 0.1 eV. The transitions between bands are smeared by 0.1 eV, and their lifetimes, which would smooth peaks and dips, are left out.", "A reflectance is a flat surface's at normal incidence, and the colour is that of its mirror reflection in daylight. They and ε are means over polarisations. The film is free-standing and has that mean ε, and the sunlight is AM1.5G. The sphere is far smaller than the wavelength, and a value for a range is a mean over photon energy. The dip is the lowest clear local minimum from 390 to 750 nm, and its place is only rough.", "r²SCAN puts the filled d bands of Cu too high, so any transitions from them begin too low, in a true metal by some tenths of an eV.", "The lowest plasmon is taken as the first energy at which ε₁ rises through zero with an ε₂ under 2, or under 5 if that zero is sharp. The strongest peak of energy loss can lie far higher. Over 8 eV ε₁ often grazes zero, so the plasmon can be many eV wide, and another zero could have counted. Its energy hasn't been tested against measurement."], "values": {"unscreened_plasma_energy_of_free_electrons_eV": 4.92, "least_unscreened_plasma_energy_over_polarisations_eV": 3.74, "polarisation_of_plasmon_and_onset": "across c", "lowest_plasmon_eV": 12.34, "interband_onset_eV": null, "reflectance_percent": {"450 nm": 35, "550 nm": 43, "633 nm": 53, "650 nm": 54}, "permittivity_at_633_nm": {"ε1": -4.9, "ε2": 9.3}, "dip_in_reflectance": {"wavelength_nm": 470, "reflectance_percent": 32}, "interband_ε2": {"0.5 eV": 41, "0.75 eV": 25, "1 eV": 22, "1.25 eV": 20, "1.5 eV": 15, "2 eV": 8.6, "3 eV": 11, "5 eV": 6.7}, "plasmonic_quality_−ε1/ε2_at_633_nm": 0.52, "colour_CIELAB": {"L*": 72, "a*": 6, "b*": 11, "C*": 12}, "sunlight_absorbed_by_an_opaque_piece_percent": 41, "daylight_through_a_10_nm_film_percent": 47, "width_of_hyperbolic_range_eV": 0.0, "absorption_of_a_small_sphere_in_water_um2_per_um3": {"400 to 700 nm": 22, "700 to 1350 nm": 7.3}, "mean_interband_ε2_from_800_to_2500_nm": 23}, "structure": {"cell": {"a": 4.42, "c": 10.632}, "sites": [["Ba", "2g", 0, 0.5, 0.2384], ["Cu", "1a", 0, 0, 0], ["Cu", "1b", 0.5, 0.5, 0], ["Cu", "2g", 0, 0.5, 0.6375], ["Sn", "1c", 0.5, 0.5, 0.5], ["Ge", "1d", 0, 0, 0.5], ["Ge", "2g", 0, 0.5, 0.8847]], "relaxed_in": "r²SCAN", "starting_structure": "a calculated one from the Alexandria database"}, "ground_state": {"method": "r²SCAN", "program": "dft", "energy_above_hull_meV_per_atom": 83, "magnetic_order": "none"}, "notes_on_the_results": {"notes": ["The free electrons' plasma energy is 4.92 eV (5.4 across c and 3.7 along c). The plasmon is given for light polarised across c, where the crystal conducts best. That polarisation's ε₁ first rises through zero at 2.54 eV, but with an ε₂ of 6.7 that is too damped to count as a plasmon. The lowest zero that is sharp, or has little loss, is the plasmon at 12.34 eV.", "Up to 8 eV, the mean ε₂ of the transitions between bands has a local peak of 12 at 3.2 eV. For light polarised across c, the ε₂ of the transitions between bands is already over 1 at 0.3 eV, the lowest energy that is looked at, so no onset is given. A clear window, in which it stays under 1 just above the plasmon, is looked for only where the plasmon lies under 5 eV.", "At 633 nm, by axis, ε is −7.3 + 10i across c and 0.12 + 7.0i along c. Depending on the polarisation, it reflects 61% across c and 36% along c, a contrast of 26 points by the unrounded values.", "Between 0.5 and 5 eV, a small sphere of it in water absorbs with its most prominent peak at 2.48 eV, where its cross-section for each volume is 27 μm² per μm³ and ε is −0.95 + 7.0i for the polarisation that absorbs most. By 5 eV that cross-section has risen further, to 79. The sphere's plasmon needs ε₁ near −3.5 and a small ε₂.", "From 3.30 eV to 4.60 eV, ε₁ is negative for one polarisation and positive for another, and that is the widest of several such stretches. But to count as hyperbolic it has to be larger in size than ε₂ in both, and no such range is 0.05 eV wide. Within that stretch it comes nearest at 3.92 eV, where ε is −3.3 + 9.9i across c and 2.4 + 9.6i along c."]}, "run_times": {"this_property": ["r²SCAN single point with independent-particle optics (10 atoms, 294 k-points, 147-point k-mesh for the optics, 148 bands, k·p interpolation between the k-points): 99 s on 4 vCPUs (AMD EPYC)."]}}